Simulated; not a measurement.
{"formula": "LuMnO3", "space_group": "P6_3cm", "property": "the elastic constants, and the bulk, shear and Young's moduli", "method": {"name": "small strains, starting from the crystal as relaxed in rev-vdW-DF2", "program": "VASP 6.6.1", "run_in": "rev-vdW-DF2", "as_run": ["VASP strained the relaxed crystal, in rev-vdW-DF2."], "in_general": "The cell is strained slightly along each independent direction, its atoms are relaxed, and the elastic constants are read from the stresses, in the ground state's own method and magnetic order. The moduli are Hill's means for a dense polycrystal at 0 K. They say how a perfect crystal gives at first, and nothing of when it yields or breaks. Our DFT code, VASP or ABINIT gives the forces and stresses, and our own scripts fit the constants to them. Outside our DFT code they also relax the atoms, and they correct VASP's stress for its cutoff."}, "notes": ["VASP strained the relaxed crystal, in rev-vdW-DF2."], "values": {"bulk_modulus_in_GPa": 167, "shear_modulus_in_GPa": 75, "Young's_modulus_in_GPa": 195}, "structure": {"cell": {"a": 6.001, "c": 11.451}, "sites": [["Lu", "2a", 0, 0, 0], ["Lu", "4b", "1/3", "2/3", 0.0488], ["Mn", "6c", 0.3337, 0, 0.278], ["O", "2a", 0, 0, 0.3024], ["O", "4b", "1/3", "2/3", 0.2571], ["O", "6c", 0.3026, 0, 0.1143], ["O", "6c", 0.3633, 0, 0.4413]], "relaxed_in": "rev-vdW-DF2", "starting_structure": "a measured one from the Crystallography Open Database"}, "notes_on_the_results": {"notes": ["Elastic constants in GPa (atoms relaxed under strains of about 1%, x along a and y in the plane of a and b, averaged over magnetic domains): C₁₁ = 225, C₁₂ = 115, C₁₃ = 128, C₃₃ = 346, C₄₄ = 94.8.", "A polycrystal, by Hill's mean: bulk modulus 167 GPa, shear modulus 74.6 GPa, Young's modulus 195 GPa, Poisson's ratio 0.31."]}, "run_times": {"this_calculation": ["The learned potential PET-OMat, finite-difference Hessian to precondition DFT's relaxation, 9 runs (30 atoms): 16 to 27 s each on 4 vCPUs (AMD EPYC), summing to 3.3 min.", "VASP, rev-vdW-DF2 relaxation in a fixed cell for the elastic constants, 9 runs (30 atoms, 144 k-points, spin-polarised): from 37 min (2 steps) to 7.0 h (4 steps) on 32 vCPUs, summing to 20 h.", "Together these used 636 vCPU-hours."]}}